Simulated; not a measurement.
{"formula": "AgGa3Sn", "space_group": "P2_1/m", "property": "optical response and colour of a metal", "method": {"name": "r²SCAN", "program": "dft", "known_error": "In our tests on 21 metals, its reflectance near 633 nm missed the measured one by 4 percentage points in the median, but by 19 to 28 in copper, TiN and AuAl₂, and in an earlier test by 38 in VN."}, "notes": ["The spectrum is that of independent particles, without local fields or spin–orbit coupling. The free electrons' damping isn't calculated, but taken as 0.1 eV. The transitions between bands are smeared by 0.1 eV, and their lifetimes, which would smooth peaks and dips, are left out.", "A reflectance is a flat surface's at normal incidence, and the colour is that of its mirror reflection in daylight. They and ε are means over polarisations. The film is free-standing and has that mean ε, and the sunlight is AM1.5G. The sphere is far smaller than the wavelength, and a value for a range is a mean over photon energy.", "r²SCAN puts the filled d bands of Ag too high, so any transitions from them begin too low, in a true metal by some tenths of an eV.", "The lowest plasmon is taken as the first energy at which ε₁ rises through zero with an ε₂ under 2, or under 5 if that zero is sharp. The strongest peak of energy loss can lie far higher. Over 8 eV ε₁ often grazes zero, so the plasmon can be many eV wide, and another zero could have counted. Its energy hasn't been tested against measurement.", "The remaining notes are on the crystal's structure and ground state.", "r²SCAN puts grey tin, the reference for Sn, about 0.1 eV per atom too far below white tin, the metal (against the real difference in Mehl et al., arXiv:2010.07168). So a metal's formation energy can be about 0.1 eV too high for each Sn atom, as our fit to measured intermetallics also finds, with a wide scatter. That changes its energy above the hull only where elemental Sn is a competing phase."], "caution": "The crystal's structure or ground state is in some doubt; see the notes after the results.", "values": {"unscreened_plasma_energy_of_free_electrons_eV": 6.48, "least_unscreened_plasma_energy_over_polarisations_eV": 5.6, "polarisation_of_plasmon_and_onset": "in the direction in which the crystal conducts best", "lowest_plasmon_eV": 13.21, "interband_onset_eV": null, "reflectance_percent": {"450 nm": 77, "550 nm": 78, "633 nm": 80, "650 nm": 81}, "permittivity_at_633_nm": {"ε1": -29, "ε2": 25}, "interband_ε2": {"0.5 eV": 113, "0.75 eV": 97, "1 eV": 57, "1.25 eV": 52, "1.5 eV": 43, "2 eV": 23, "3 eV": 10, "5 eV": 4.4}, "plasmonic_quality_−ε1/ε2_at_633_nm": 1.1, "colour_CIELAB": {"L*": 91, "a*": 1, "b*": 1, "C*": 1}, "sunlight_absorbed_by_an_opaque_piece_percent": 21, "daylight_through_a_10_nm_film_percent": 15, "width_of_hyperbolic_range_eV": 0.0, "absorption_of_a_small_sphere_in_water_um2_per_um3": {"400 to 700 nm": 7.9, "700 to 1350 nm": 2.1}, "mean_interband_ε2_from_800_to_2500_nm": 70}, "structure": {"cell": {"a": 6.553, "b": 5.702, "c": 6.318, "beta": 119.42}, "sites": [["Ag", "2a", 0, 0, 0], ["Ga", "2e", 0.285, 0.25, 0.4162], ["Ga", "2e", 0.2064, 0.25, 0.7723], ["Ga", "2e", 0.7296, 0.25, 0.5856], ["Sn", "2e", 0.6837, 0.25, 0.129]], "relaxed_in": "r²SCAN", "starting_structure": "a calculated one from the Alexandria database"}, "ground_state": {"method": "r²SCAN", "program": "dft", "energy_above_hull_meV_per_atom": 96, "magnetic_order": "none"}, "notes_on_the_results": {"notes": ["The free electrons' plasma energy is 6.48 eV (7.4 along b, 6.3 nearly perpendicular to the bc plane and 5.6 at 6° from c). The plasmon is given for light polarised in the direction in which the crystal conducts best. With the transitions between bands, the lowest plasmon lies at 13.21 eV, where that polarisation's ε₁ rises through zero and ε₂, with the free electrons' part, is 0.44.", "For light polarised in the direction in which the crystal conducts best, the ε₂ of the transitions between bands is already over 1 at 0.3 eV, the lowest energy that is looked at, so no onset is given. A clear window, in which it stays under 1 just above the plasmon, is looked for only where the plasmon lies under 5 eV.", "At 633 nm, depending on the polarisation, the reflectance runs from 75 to 85%, a contrast of 10 points.", "The absorption of a small sphere of it in water has no strong, clear peak between 0.5 and 5 eV, but rises to 94 μm² per μm³ by 5 eV. The sphere's plasmon needs ε₁ near −3.5 and a small ε₂.", "The remaining notes are on the crystal's structure and ground state.", "The crystal's relaxation moved far from the starting structure."]}, "run_times": {"this_property": ["r²SCAN single point with independent-particle optics (10 atoms, 300 k-points, 150-point k-mesh for the optics, 134 bands, k·p interpolation between the k-points): 44 s on 16 vCPUs (AMD EPYC)."]}}